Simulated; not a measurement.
{"formula": "Mg2Au2In", "space_group": "P4/mbm", "property": "orbital make-up of the electronic states", "method": {"name": "r²SCAN, with Löwdin's projections of the states", "program": "our DFT code", "known_error": "In our tests on 61 crystals, our DFT code and VASP agreed within 0.05 eV on a centre and 1 point on a share nine times in ten, but another choice of orbitals often changes a share by 10 to 60% of itself, and typically moves a centre by 0.1 eV, or by 0.3 for an early metal's d and 0.7 for a metal's p."}, "notes": ["Our DFT code projects the states on free atoms' orbitals, made orthogonal by Löwdin's method, and our own script averages over energy, so counts and shares are approximate.", "A shell's centre is the mean energy of the middle 80% of its filled states, over all its element's atoms, and its marks are the means around their 10% and 90% points. Its count includes its share of the bonds, so a formally empty shell has one too.", "Energies are from the Fermi level, and states are counted down to −12 eV, or −17 for In 5s and In 5p. A shell may have gaps between its marks, so its centre is a mean and needn't be a level. Weight in a distant band can pull a mark far out, and the centre too.", "Densities of states are of both spins, and are converged to about 5%, except beside narrow peaks and in dips. Those at the Fermi level are averaged over about 0.1 eV, so beside a steep edge they take in its tail.", "These states are calculated without spin–orbit coupling, which would split Au 5d and In 5p."], "caution": "Some of these results are doubtful; see the notes after them.", "values": {"filled_shells": {"Au 5d": {"electrons_per_atom": 9.8, "centre_eV": -5.22, "lower_mark_eV": -6.2, "upper_mark_eV": -4.1}, "In 5s": {"electrons_per_atom": 1.5, "centre_eV": -5.67, "lower_mark_eV": -8.5, "upper_mark_eV": -1.6}, "In 5p": {"electrons_per_atom": 2.8, "centre_eV": -3.28, "lower_mark_eV": -7.0, "upper_mark_eV": -0.6}}, "states_at_the_fermi_level_per_eV_per_atom": 0.27, "mean_states_per_eV_per_atom_in_ranges_from_the_fermi_level": {"−1.5 to 0 eV": 0.29, "−0.3 to 0 eV": 0.24, "0 to 0.3 eV": 0.29, "0 to 1.5 eV": 0.31}, "shares_at_the_fermi_level_percent": {"In 5p": 34, "Au 5d": 7, "In 5s": 6, "the rest": 53}, "states_at_the_fermi_level_per_eV_per_atom_of_its_element": {"Au 5d": 0.045, "In 5s": 0.086, "In 5p": 0.45}}, "structure": {"cell": {"a": 7.503, "c": 3.46}, "sites": [["Mg", "4g", 0.1569, 0.6569, 0], ["Au", "4h", 0.3612, 0.8612, 0.5], ["In", "2b", 0, 0, 0.5]], "relaxed_in": "r²SCAN", "starting_structure": "a calculated one from the Alexandria database"}, "ground_state": {"method": "r²SCAN", "program": "our DFT code", "energy_above_hull_meV_per_atom": 30, "magnetic_order": "none"}, "notes_on_the_results": {"notes": ["Within 1.5 eV of the Fermi level the density of states, per eV and atom and averaged over about 0.1 eV, is highest (0.34) at +0.95 eV. Within 1.5 eV of the Fermi level it is lowest (0.24) at −0.10 eV.", "The rest of the states lies in shells that aren't named, such as most elements' outer s, or in no orbital, as between the atoms. At the Fermi level it is so large that the named shells are a poor description. Most metals' empty p shells aren't projected on, so their neighbours' counts and shares take in part of that weight.", "The remaining notes are on the crystal's structure and ground state.", "Another structure of this formula, one built by analogy with a form of Sc₂Au₂In, in space group P4_2/mnm, lies 6 meV per atom below the crystal."]}, "run_times": {"this_property": ["Our DFT code, r²SCAN single point with density of states (10 atoms, 250 k-points, 1,539-point k-mesh for the density of states): 23 s on 16 vCPUs (AMD EPYC)."]}}